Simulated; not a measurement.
{"formula": "MgZnSe2", "space_group": "Pmn2_1", "property": "self-trapping of a carrier as a small polaron", "of": {"carrier": "electron"}, "method": {"name": "r²SCAN+rVV10 supercell at one k-point, searched from several distortions in PBEsol, with the carrier's self-interaction avoided by taking its energy from an orbital of the distorted, neutral cell and its forces from a run with a twentieth of it", "program": "VASP 6.6.1, with our DFT code for the permittivities", "known_error": "In 34 cases in oxides and halides, of which only three were free holes, it agreed with measurement on whether a carrier traps itself."}, "notes": ["A starting distortion around a single atom was calculated for Zn, and for no other element.", "The remaining notes are on the crystal's structure and ground state.", "The gap in r²SCAN+rVV10 is typically 20 to 30% too narrow, by our tests."], "caution": "Some of these results are doubtful; see the notes after them.", "values": {"trapping_energy_eV": 0.0}, "structure": {"cell": {"a": 4.079, "b": 7.131, "c": 6.657}, "sites": [["Mg", "2a", 0, 0.0864, 0], ["Zn", "2a", 0, 0.4209, 0.499], ["Se", "2a", 0, 0.0958, 0.6168], ["Se", "2a", 0, 0.4262, 0.129]], "relaxed_in": "r²SCAN+rVV10", "starting_structure": "a calculated one from the Alexandria database"}, "ground_state": {"method": "r²SCAN+rVV10", "program": "our DFT code", "energy_above_hull_meV_per_atom": 27, "magnetic_order": "none"}, "notes_on_the_results": {"notes": ["The supercell has 48 atoms, and its images lie 9.8 Å apart. In that cell, at one mean-value k-point, away from Γ, VASP relaxed two starting distortions with PBEsol, in which none bound the electron, and then the likeliest of them with r²SCAN+rVV10. In r²SCAN+rVV10, at that k-point, the undistorted cell's lowest empty orbital is 54% on Se and 41% on Zn, counting only what lies within spheres about the atoms, which would miss much of it if it is s-like.", "No self-trapped electron was found. From the likeliest starting structure it spread too far to count as localised in both functionals, even when the forces that it exerts on the atoms were artificially increased. So the trapping energy is given as 0. A large polaron, wider than the cell, isn't ruled out.", "Another form of this crystal is 3 meV per atom lower, so this one may be unstable to a distortion that this supercell can't hold."]}, "run_times": {"this_property": ["Our DFT code, r²SCAN single point, 2 runs (8 atoms): 9 s (54 k-points) and 15 s (192 k-points) on 4 vCPUs (AMD EPYC).", "Our DFT code, r²SCAN single point with band energies, 2 runs (8 atoms, 54 k-points): 8 s (bands at 4 k-points) and 14 s (bands at 87 k-points) on 4 vCPUs (AMD EPYC).", "Our DFT code, r²SCAN DFPT Γ-point phonons, permittivity and Born charges with their ground state (8 atoms, 90 k-points, further k-points of its own for the field's response): 63 s on 16 vCPUs (AMD EPYC).", "pydefect, finite-size charge corrections: 2 s on 4 vCPUs (AMD EPYC)."]}}